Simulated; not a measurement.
{"material": "amorphous Si₁O₀.₄₄N₁.₀₄ on GaN", "family": "amorphous insulators on GaN and silicon carbide", "design": {"channel": "GaN", "host": "Si", "guest": "Si", "share": 0.2, "nitrogen": 0.7}, "what": "band alignment of amorphous Si₁O₀.₄₄N₁.₀₄ on GaN(0001)", "method": "The line-up is the mean of 10 stacks in r²SCAN, and the insulator's edges are the median of 5 vibrating cells in dielectric-dependent PBE0. All were quenched with the learned potential PET-MAD. The channel's edges are HSE06's, with spin–orbit coupling. The code is our DFT code, but for the channel's lattice and spin–orbit shift and the permittivity, which are VASP's. The interfaces are abrupt, with no interlayer. A stack has a gap if r²SCAN gives it over 0.3 eV at its one k-point. The others are averaged in, and the barriers are unsound if they are the majority. The optical permittivity is from r²SCAN in VASP.", "check_against_measurements": {"summary": "Barriers for holes were compared with 18 photoemission values from three groups, mostly of simple oxides on GaN. A change of insulator within one group's values was 0.63 eV off, against 1.03 eV for predicting no change, but among the metal oxides alone it was hardly better than predicting no change. Barriers for electrons failed the same check (1.6 eV off, no better than no change), and oxynitrides, the interface's own dipole and the other properties are unchecked.", "properties": {"barrier for holes": {"bar": "missed, with an error in a change of 0.63 eV, where 0.5 was allowed and predicting no change gives 1.03", "least_change_taken_as_resolved": "0.65 eV"}}, "failed": {"barrier for electrons": "an error in a change of 1.63 eV, against a bar of 0.50 and 1.60 for predicting no change"}}, "known_limit": "Against 12 measured cases on GaN and SiC, ten of this method's conduction edges were within about 0.8 eV, as often high as low. MgO's was about 3 eV too low, and that of an oxide of Al and Ti 1.5 eV too high. So a change in the barrier for electrons between insulators was no better than predicting none.", "caveats": ["By our own rule, a cell is partly crystallised if its cations' strongest Bragg peak is over half a perfect crystal's. Glassy ones have 0.15 to 0.4 of it, and some lie between.", "The hybrid's gaps of these glasses can miss those of real films by about 2 eV either way. Silica's is 9.9 eV against a measured 8.9 (Afanas'ev and Stesmans, 2000), and MgO's barriers on GaN are 2.3 eV for holes and 0.1 for electrons, against a measured 1.2 and 2.8 (Supardan and colleagues, 2019)."], "against_photoemission": "This very pair wasn't compared. In the check's Si₃N₄ on GaN, the barrier for holes is 0.53 eV above one group's measured value. Nitrogen moves the valence edge, and this design may miss by another amount.", "percent_of_stacks_with_a_gap": 70.0, "channel_gap_ev": 3.154, "values": {"electron_barrier_ev": 2.559, "hole_barrier_ev": 0.075, "insulator_gap_ev": 5.788, "density_g_cm3": 2.609, "optical_permittivity": 3.225}, "standard_errors_of_sampling": {"electron_barrier_ev": 0.275, "hole_barrier_ev": 0.185, "insulator_gap_ev": 0.233, "density_g_cm3": 0.05, "optical_permittivity": 0.064}, "partly_crystallised_but_counted_with_the_rest": {"stacks": "0 of 10", "cells_of_the_glass": "0 of 5"}, "definitions": "The barrier for holes is the channel's valence edge less the insulator's, and that for electrons is the insulator's conduction edge less the channel's. By our own rule, the glass's valence edge passes over one filled level for every 20 anions, which in oxides usually puts it 0.2 to 0.7 eV under the highest, and with nitrogen can put it further. Its conduction edge passes over up to as many empty levels that are spread over fewer than ten atoms.", "run_times": ["r²SCAN and HSE06 on the channel's crystal in our DFT code (4 atoms): 11 s on 16 vCPUs (Intel Xeon).", "melt, quench and vibrations of the glass with PET-MAD, 6 runs (129 atoms): 2,822 to 3,154 s each on 4 vCPUs (AMD EPYC).", "r²SCAN relaxation of the glass in our DFT code, 5 runs (129 atoms): 83 to 142 s each on 16 vCPUs (AMD EPYC, Intel Xeon).", "levels of the glass in our DFT code, once with HSE06 and twice with dielectric-dependent PBE0, 5 runs (129 atoms): 141 to 441 s each on 16 vCPUs (AMD EPYC, Intel Xeon).", "r²SCAN relaxation of the glass in our DFT code, with no result: 363 s on 16 vCPUs (Intel Xeon).", "melt and quench of the insulator on the channel with PET-MAD, 10 runs (311 atoms): 943 to 1,891 s each on 16 vCPUs (AMD EPYC, Intel Xeon).", "r²SCAN relaxation of the stack in our DFT code, 10 runs (401 atoms): 306 to 1,859 s each on 16 vCPUs (AMD EPYC, Intel Xeon)."]}